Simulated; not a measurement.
{"material": "amorphous SiO₂/largely crystalline HfO₂ with an oxide layer of 50% Nd and 50% U, at 3.6×10¹⁴ cations/cm²", "family": "thinner and thicker dipole layers between amorphous silica and largely crystalline hafnia", "design": {"dopant": "U", "codopant": "Nd", "share": 50, "cations": 4}, "added_cations_1e14_per_cm2": {"Nd": 1.81, "U": 1.81}, "method": "Learned potentials made this structure. NEP89 quenched the two films, and PET-MAD relaxed them, and then, with every mass set to 25 u, melted the middle of the stack at 5000 K, held it at 3200 K for 4.5 ps, cooled it to 1400 K in 9 ps and then to 100 K, and relaxed it. r²SCAN in our DFT code at 500 eV (PAW, Γ point, dipole correction) then relaxed it for up to 12 steps, towards 0.12 eV/Å. Atoms tagged 0 stayed where the potentials put them, and those tagged 2 moved as one body. The undoped stacks' and crystalline oxides' values were calculated beforehand in our DFT code, with the same PAW files. A threshold shift is the vacuum step of a blank, which is the same stack with a layer of HfO₂, less this stack's. The learned potential is poor for open 4f shells, so it melted La in place of Nd, and only the DFT relaxation tells the two apart. There Nd is trivalent, with its 4f electrons held in the core, so their levels are left out of the gap. The blank's layer has as many cations as this one. What HSE06 adds to the blank is taken from a blank with eight. No cell was tested for whether bonds still join the silica to the hafnia.", "check_against_measurements": "At this dose the method failed its check. With La, Al and Y, mean shifts from the blank were 0.165 V off, where predicting no shift gives 0.166, though the three came out in the measured order. From the stack with no layer, which wasn't the check's zero, they were 0.05 V off. The measured values were interpolated or scaled from other doses, and the other elements and quantities are unchecked at this one. No measured shift was compared for Nd. No measured shift was compared for U.", "limits": "There is no silicon channel, gate metal or fixed charge, and the layer was put at the interface by hand. The potentials have no explicit long-range electrostatics. PET-MAD's energies favour large dipoles more than r²SCAN's do, so it probably exaggerates differences between layers. The slab's free faces can set its gap. The melt's height is fixed by an assumed volume for each oxide, which the added thickness mostly repeats.", "note": "This is one small glass. Its step scatters from glass to glass by 0.6 to 1.2 V, depending on the layer, so only the mean of many is a prediction. A state's shares are as our DFT code divides it among the atoms, and another division would give other shares.", "caution": "Some of these results are doubtful; see the notes after them.", "zero_of_the_shifts": "The blank only adds HfO₂ to HfO₂, which should shift nothing, yet its vacuum step lies 0.21 ± 0.05 V from that of the stack with no layer, for an unknown cause. So the zero of these shifts is unsure by about that much, and those from the blank were mostly more negative than the measured ones.", "threshold_shift_of_all_cells_V": {"mean": -0.228, "standard_error": 0.063, "cells": 125, "mean_from_the_stack_with_no_layer": -0.016}, "r2SCAN": {"vacuum_step_hafnia_less_silica_eV": -2.03, "slab_gap_eV": 1.991, "highest_filled_state_shares": {"O": 0.95, "Si": 0.03, "Hf": 0.0, "Nd": 0.02, "U": 0.0}, "lowest_empty_state_shares": {"O": 0.12, "Si": 0.0, "Hf": 0.01, "Nd": 0.0, "U": 0.87}, "threshold_shift_V": 0.434, "largest_force_left_eV_per_angstrom": 0.097, "dopants": {"Nd": {"effective_coordination_number": 4.29, "oxygen_bond_angstrom": 2.327, "share_of_its_oxygens_on_Si": 0.75, "share_of_its_oxygens_on_Hf": 0.38}, "U": {"effective_coordination_number": 4.52, "oxygen_bond_angstrom": 2.012, "share_of_its_oxygens_on_Si": 0.36, "share_of_its_oxygens_on_Hf": 0.45}}, "Si_O_Si_bridges": 41, "oxygens_on_one_Si": 14, "O_O_bonds": 0}, "structure_from_the_learned_potentials": {"cell_angstrom": [10.5, 10.5, 28.0], "elements": "O O Si O O O O O O Si Si O Si Si Si O O O Si O O O Si O O O Si Si O O Si O O O Si O Si O O Si O O O O O Si O Si O Si Si O O Si Si Si O O O O O Si O O O O Si Si O O O O Hf O O Hf Hf O O Hf O O O Hf O O O O O O O O O Hf O O O Hf Hf O O Hf O Hf O O Hf O Hf O Hf O O O Hf O Hf Hf O O O O O Hf Hf O Hf Hf Hf Hf O O O O O O Hf O O O O Hf O O O O O O O O O O Nd O U Nd U", "tags": "0111101110000010111110111110000101101110001000100110001101101110110101012112212111112221121122221122211112222121211112222211211211111122112222221111111111111", "positions_angstrom": [[4.499, 5.243, 7.974], [2.17, 2.786, 9.472], [7.089, 6.679, 15.865], [5.426, 7.389, 12.336], [2.566, 9.049, 12.196], [5.368, 9.921, 7.804], [5.641, 7.224, 15.505], [8.792, 9.612, 9.63], [10.088, 7.398, 9.736], [0.792, 3.009, 8.625], [7.914, 2.068, 6.35], [8.447, 5.785, 8.484], [2.76, 0.124, 5.61], [0.438, 2.083, 5.84], [8.855, 6.357, 9.944], [2.792, 8.955, 5.196], [3.451, 5.318, 13.272], [6.681, 9.338, 11.23], [10.29, 4.644, 12.129], [7.643, 7.047, 10.719], [0.977, 9.688, 10.117], [0.823, 3.657, 5.455], [2.474, 9.815, 10.787], [6.49, 0.779, 9.743], [8.623, 0.938, 11.314], [7.579, 3.075, 10.555], [3.223, 2.329, 10.599], [3.788, 9.513, 7.998], [1.086, 4.467, 7.906], [6.609, 2.054, 5.345], [2.963, 7.455, 6.027], [3.539, 5.508, 10.489], [4.731, 3.863, 5.72], [6.037, 4.892, 9.897], [4.789, 5.82, 9.48], [4.02, 1.155, 5.191], [2.837, 4.937, 11.834], [1.14, 7.468, 14.055], [2.306, 9.606, 15.273], [8.201, 5.135, 7.027], [9.337, 1.757, 5.597], [6.716, 5.608, 6.458], [5.422, 1.566, 13.2], [8.079, 3.522, 7.054], [2.84, 0.066, 7.229], [6.01, 0.874, 8.22], [5.301, 7.347, 9.702], [5.057, 2.26, 5.878], [9.622, 5.495, 6.256], [9.032, 2.453, 10.853], [6.072, 3.564, 10.783], [3.342, 8.028, 7.504], [1.396, 0.926, 5.15], [5.08, 5.308, 6.445], [10.071, 8.892, 10.396], [6.239, 7.778, 11.026], [7.493, 1.018, 7.541], [4.932, 9.9, 15.342], [2.804, 0.887, 11.137], [1.676, 6.366, 6.044], [1.26, 5.11, 11.634], [3.515, 0.193, 15.466], [9.984, 2.716, 9.54], [4.261, 6.503, 5.647], [3.518, 9.52, 9.588], [9.323, 5.203, 10.971], [0.707, 5.04, 6.394], [7.646, 10.392, 10.482], [0.707, 1.94, 7.422], [3.03, 3.281, 11.929], [5.08, 1.998, 7.491], [4.798, 2.613, 10.268], [9.008, 4.869, 21.311], [5.466, 10.398, 18.92], [9.866, 8.85, 11.988], [3.757, 2.282, 22.417], [7.257, 2.283, 22.419], [3.829, 5.335, 17.386], [5.506, 6.231, 22.792], [1.993, 9.222, 17.534], [2.001, 2.46, 18.944], [5.658, 7.733, 18.791], [9.058, 7.769, 18.878], [9.147, 9.256, 17.263], [0.253, 9.005, 21.035], [9.01, 3.427, 22.841], [3.756, 9.004, 21.032], [3.76, 2.858, 17.208], [0.213, 3.014, 17.213], [3.761, 6.283, 20.833], [8.3, 6.44, 14.881], [2.019, 10.408, 19.209], [7.251, 9.003, 21.034], [9.001, 10.117, 21.318], [7.255, 6.285, 20.833], [9.002, 0.983, 22.791], [1.756, 5.132, 19.048], [0.25, 6.619, 18.735], [5.504, 10.121, 21.321], [7.261, 3.754, 21.025], [2.006, 3.424, 22.835], [0.265, 1.391, 18.738], [5.65, 5.185, 19.196], [5.465, 3.957, 17.498], [8.915, 5.137, 19.215], [0.257, 6.285, 20.832], [5.509, 4.871, 21.31], [5.506, 0.986, 22.798], [0.254, 7.528, 22.421], [9.011, 10.433, 19.143], [3.755, 7.529, 22.421], [3.403, 0.322, 17.113], [9.001, 8.673, 22.846], [9.84, 5.636, 17.022], [8.927, 3.857, 17.615], [3.756, 8.233, 17.279], [7.329, 6.622, 18.805], [0.255, 2.281, 22.415], [2.005, 6.229, 22.788], [3.759, 3.753, 21.023], [2.005, 0.982, 22.788], [0.253, 1.034, 20.832], [7.379, 10.407, 17.117], [7.246, 1.24, 18.669], [7.252, 7.528, 22.422], [5.38, 3.993, 15.352], [2.109, 4.019, 17.398], [2.005, 10.116, 21.316], [5.659, 9.117, 17.126], [3.844, 6.752, 18.731], [9.545, 8.904, 15.29], [8.992, 2.426, 19.028], [0.296, 0.046, 17.225], [5.522, 2.454, 18.959], [3.763, 1.034, 20.834], [2.005, 8.672, 22.844], [3.754, 1.425, 18.759], [1.558, 5.295, 15.875], [7.252, 1.034, 20.835], [0.257, 3.754, 21.021], [5.502, 8.676, 22.85], [2.009, 4.868, 21.31], [9.005, 6.231, 22.79], [5.508, 3.429, 22.836], [7.464, 7.898, 16.973], [3.262, 1.596, 14.736], [7.094, 5.446, 17.038], [10.143, 5.08, 13.662], [7.264, 2.811, 17.197], [2.006, 7.698, 19.017], [9.932, 3.037, 12.088], [5.833, 3.988, 12.323], [3.883, 7.676, 13.85], [0.463, 7.889, 17.093], [4.634, 3.094, 13.792], [0.406, 9.76, 13.666], [10.485, 6.476, 15.207]]}, "structure_after_r2SCAN": {"cell_angstrom": [10.5, 10.5, 28.0], "elements": "O O Si O O O O O O Si Si O Si Si Si O O O Si O O O Si O O O Si Si O O Si O O O Si O Si O O Si O O O O O Si O Si O Si Si O O Si Si Si O O O O O Si O O O O Si Si O O O O Hf O O Hf Hf O O Hf O O O Hf O O O O O O O O O Hf O O O Hf Hf O O Hf O Hf O O Hf O Hf O Hf O O O Hf O Hf Hf O O O O O Hf Hf O Hf Hf Hf Hf O O O O O O Hf O O O O Hf O O O O O O O O O O Nd O U Nd U", "tags": "0111101110000010111110111110000101101110001000100110001101101110110101012112212111112221121122221122211112222121211112222211211211111122112222221111111111111", "positions_angstrom": [[4.499, 5.243, 7.974], [2.18, 2.827, 9.447], [6.766, 6.87, 15.765], [5.332, 7.49, 12.273], [2.417, 9.16, 12.169], [5.368, 9.921, 7.804], [5.324, 7.467, 15.439], [8.737, 9.739, 9.576], [10.033, 7.493, 9.644], [0.792, 3.009, 8.625], [7.914, 2.068, 6.35], [8.447, 5.785, 8.484], [2.76, 0.124, 5.61], [0.438, 2.083, 5.84], [8.8, 6.457, 9.897], [2.792, 8.955, 5.196], [3.354, 5.523, 13.168], [6.647, 9.413, 11.228], [10.173, 4.768, 12.115], [7.579, 7.169, 10.629], [0.904, 9.801, 10.07], [0.823, 3.657, 5.455], [2.398, 9.917, 10.742], [6.447, 0.85, 9.753], [8.567, 1.027, 11.336], [7.555, 3.158, 10.468], [3.21, 2.406, 10.594], [3.788, 9.513, 7.998], [1.086, 4.467, 7.906], [6.609, 2.054, 5.345], [2.963, 7.455, 6.027], [3.407, 5.607, 10.404], [4.731, 3.863, 5.72], [5.945, 5.019, 10.032], [4.719, 5.894, 9.462], [4.02, 1.155, 5.191], [2.742, 5.047, 11.77], [0.964, 7.631, 14.032], [2.022, 9.836, 15.188], [8.201, 5.135, 7.027], [9.337, 1.757, 5.597], [6.716, 5.608, 6.458], [4.979, 1.569, 12.907], [8.079, 3.522, 7.054], [2.84, 0.066, 7.229], [6.01, 0.874, 8.22], [5.23, 7.429, 9.648], [5.057, 2.26, 5.878], [9.622, 5.495, 6.256], [8.99, 2.534, 10.841], [6.056, 3.624, 10.789], [3.342, 8.028, 7.504], [1.396, 0.926, 5.15], [5.08, 5.308, 6.445], [10.006, 8.98, 10.304], [6.169, 7.865, 10.974], [7.493, 1.018, 7.541], [4.662, 10.148, 15.273], [2.754, 0.969, 11.12], [1.676, 6.366, 6.044], [1.156, 5.165, 11.625], [3.232, 0.399, 15.401], [9.998, 2.741, 9.57], [4.261, 6.503, 5.647], [3.469, 9.562, 9.588], [9.231, 5.323, 10.954], [0.707, 5.04, 6.394], [7.608, 10.469, 10.486], [0.707, 1.94, 7.422], [2.992, 3.398, 11.901], [5.08, 1.998, 7.491], [4.776, 2.704, 10.267], [8.662, 5.117, 21.223], [5.141, 10.641, 18.828], [9.746, 8.89, 11.882], [3.41, 2.53, 22.328], [6.91, 2.531, 22.33], [3.48, 5.568, 17.307], [5.16, 6.48, 22.703], [1.68, 9.449, 17.461], [1.657, 2.693, 18.857], [5.364, 7.966, 18.686], [8.729, 8.016, 18.812], [8.845, 9.46, 17.19], [-0.094, 9.254, 20.947], [8.663, 3.675, 22.752], [3.41, 9.253, 20.944], [3.428, 3.091, 17.141], [-0.134, 3.237, 17.128], [3.414, 6.531, 20.745], [7.953, 6.542, 14.779], [1.676, 10.649, 19.119], [6.905, 9.252, 20.945], [8.655, 10.366, 21.23], [6.908, 6.533, 20.745], [8.656, 1.231, 22.703], [1.398, 5.357, 18.966], [-0.077, 6.846, 18.658], [5.158, 10.37, 21.233], [6.915, 4.003, 20.937], [1.659, 3.673, 22.746], [-0.078, 1.625, 18.641], [5.297, 5.43, 19.11], [5.118, 4.186, 17.435], [8.564, 5.358, 19.13], [-0.089, 6.534, 20.743], [5.163, 5.119, 21.222], [5.159, 1.234, 22.709], [-0.093, 7.776, 22.333], [8.683, 10.665, 19.04], [3.409, 7.777, 22.333], [3.069, 0.554, 17.034], [8.654, 8.921, 22.757], [9.472, 5.896, 16.965], [8.586, 4.084, 17.516], [3.451, 8.478, 17.214], [7.023, 6.846, 18.715], [-0.091, 2.53, 22.327], [1.658, 6.478, 22.699], [3.413, 4.002, 20.935], [1.659, 1.231, 22.7], [-0.094, 1.282, 20.744], [7.071, 10.608, 17.026], [6.906, 1.465, 18.574], [6.905, 7.777, 22.334], [5.043, 4.182, 15.254], [1.768, 4.241, 17.325], [1.658, 10.365, 21.228], [5.375, 9.308, 17.017], [3.532, 6.993, 18.644], [9.325, 8.976, 15.164], [8.642, 2.664, 18.936], [-0.041, 0.268, 17.126], [5.194, 2.697, 18.886], [3.416, 1.282, 20.746], [1.658, 8.92, 22.756], [3.422, 1.66, 18.676], [1.167, 5.502, 15.831], [6.906, 1.283, 20.746], [-0.089, 4.003, 20.933], [5.156, 8.924, 22.762], [1.662, 5.117, 21.222], [8.659, 6.48, 22.701], [5.161, 3.677, 22.748], [7.192, 8.09, 16.852], [3.07, 1.828, 14.694], [6.73, 5.66, 16.954], [9.949, 5.296, 13.613], [6.918, 3.026, 17.092], [1.689, 7.927, 18.938], [9.811, 3.163, 12.11], [5.915, 3.928, 12.391], [3.697, 7.78, 13.681], [0.142, 8.128, 17.044], [4.575, 3.102, 13.74], [0.252, 9.827, 13.543], [10.15, 6.74, 15.123]]}, "notes_on_the_results": {"known_limit": "Where our DFT code holds a lanthanide's 4f shell in the core, it uses pslibrary's PAW files with an added f projector. That projector was set by agreement with VASP, so a repeat in VASP isn't wholly independent. "}, "run_times": ["melt and quench of 2 cells with the learned potential PET-MAD, 64 runs (157 atoms): 1,991 to 5,179 s each on 4 vCPUs (AMD EPYC, Intel Xeon).", "r²SCAN relaxation in our DFT code, 126 runs (157 atoms): 367 to 2,082 s each on 16 vCPUs (AMD EPYC, Intel Xeon).", "HSE06 single point in our DFT code, 4 runs (157 atoms): 545 to 947 s each on 16 vCPUs (AMD EPYC)."]}